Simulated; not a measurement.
{"formula": "NaBS2O8", "space_group": "P2/c", "property": "large polarons", "method": {"name": "r²SCAN, by Fröhlich's model and Feynman's solution of it, from the band masses, the Born charges and the vibrations at Γ", "program": "dft", "known_error": "In our tests on six simple semiconductors and halides, the electrons' coupling lay within 20% of the value that follows from measurements in five (listed by Devreese, arXiv:cond-mat/0004497) and was half of it in CuCl (whose measured phonon we took from memory), and holes, edges of d or f bands and compounds of Pb, Bi or Po weren't tested."}, "notes": ["Masses are in electron masses, at the polar phonons' energy from each band edge, and α is the Fröhlich coupling. The model leaves out short-range forces, which can trap a carrier whatever its α.", "The remaining notes are on the crystal's structure and ground state.", "The gap in r²SCAN is typically 20 to 30% too narrow, by our tests."], "caution": "Some of these results are doubtful; see the notes after them.", "structure": {"cell": {"a": 5.513, "b": 7.535, "c": 7.77, "beta": 108.78}, "sites": [["Na", "2e", 0, 0.066, 0.25], ["B", "2f", 0.5, 0.5457, 0.25], ["S", "4g", 0.3685, 0.2746, 0.0051], ["O", "4g", 0.1628, 0.1535, 0.9927], ["O", "4g", 0.3224, 0.4422, 0.1038], ["O", "4g", 0.3257, 0.3406, 0.8111], ["O", "4g", 0.3747, 0.2121, 0.4131]], "relaxed_in": "r²SCAN", "starting_structure": "a calculated one from the Materials Project"}, "values": {"electron_frohlich_coupling": 2.85, "electron_polaron_binding_meV": 194, "electron_polaron_mass_m_e": 1.1, "hole_frohlich_coupling": 7.82, "hole_polaron_binding_meV": null, "hole_polaron_mass_m_e": null, "mean_longitudinal_polar_phonon_meV": 66}, "ground_state": {"method": "r²SCAN", "program": "dft", "energy_above_hull_meV_per_atom": 0, "magnetic_order": "none"}, "notes_on_the_results": {"notes": ["ε∞ is 2.21 and ε₀ is 4.68, and 1/ε∞ − 1/ε₀, as a mean over directions, is 0.235. The longitudinal polar modes that screen most lie between 21 and 155 meV. One mean stands for them only roughly.", "Electrons, at Γ: the conductivity mass is 0.59, and α uses ⟨√m⟩² = 0.59. Summed over the polar modes, α is 2.85, and with a mean phonon of 66 meV the length √(ħ/2mω) is 9.9 Å. The polaron is bound by 194 meV, and its mass is 1.1.", "Holes, at Γ: the conductivity mass is 4.4, and α uses ⟨√m⟩² = 4.5. Summed over the polar modes, α is 7.82, and with a mean phonon of 65 meV the length √(ħ/2mω) is 3.6 Å. The polaron is bound by 613 meV, and its mass is 140. The polaron's binding and mass count as no value, since so strongly coupled a carrier may well trap itself and hop, which a large polaron's model doesn't describe."]}, "run_times": {"this_property": ["r²SCAN DFPT Γ-point phonons, permittivity and Born charges with their ground state (24 atoms, 36 k-points, further k-points of its own for the field's response): 44 s on 16 vCPUs (AMD EPYC).", "r²SCAN single point with band energies (24 atoms, 36 k-points, bands at 105 k-points): 15 s on 16 vCPUs (AMD EPYC).", "Together these used 16 vCPU-minutes."]}}